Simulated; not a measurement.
{"step": "AlF2I* → AlFI* + F*", "face": "NiAl(110)", "about": "Part of a network of reactions for the thermal atomic layer deposition of NiAl on itself. The slab was cut from the crystal at rev-vdW-DF2's lattice (a = 2.881 Å), and is 6.2 Å thick, with its lowest 50% of atoms held and Al and Ni outermost. In rev-vdW-DF2 it had the lowest surface energy of 8 endings of 5 low-index faces that aren't polar, each in its smallest cell, at chemical potentials midway between those of the film's equilibria with its two neighbouring solids. In rev-vdW-DF2's tests of this slab with Cl, CO and an adatom, a finer k-mesh than the energies' moved an energy of adsorption by up to 0.02 eV (1.2%), a wider cell (where the site was the same) by 0.01 eV (1.1%), and more held layers by 0.04 eV (2.9%), where the percentages are of those energies' mean size.", "method": "Plane-wave PAW DFT in our DFT code. rev-vdW-DF2 made the structures and vibrations, from starts that learned potentials proposed, and r²SCAN+rVV10, optB88-vdW and RPBE are single points on those structures. optB88-vdW is close kin to rev-vdW-DF2, so their agreement shows little, and RPBE has no dispersion, so it binds large fragments too weakly. A star marks what is adsorbed. Each fragment is alone in its cell on a clean face, where a film that grows is crowded and rough. Energies are electronic, with no zero-point energy unless they say so. The slab is Al32Ni32, with its lowest 32 atoms held, in a cell of 0.94 nm² by 22.5 Å, with a dipole correction. Its k-mesh is 2×2 shifted for structures and 3×3 for energies, which are extrapolated from a Gaussian smearing of 0.2 eV. Each energy had a search for lower electronic states. rev-vdW-DF2's also tested for a magnet, and the other methods have spin only where it found one. Wavenumbers are with the slab held still, so by the reduced mass the stretch of a bond to one of its atoms is too low, by up to about half where that atom is much the lighter. Reactants and products are each at their lowest found, and apart, from runs that aren't among those timed here. Free molecules and solids were relaxed in rev-vdW-DF2 too, in cells and meshes of their own, and each method has one cutoff for them and the slab. Atoms count as bonded within 1.22 times the sum of their covalent radii plus 0.1 Å, and hollows of different stacking aren't told apart.", "search": "The learned potential PET-MAD began 18 scans and 40 guesses with the bonds half made, and refined the lowest, which it also tried at 24 other places. Another learned potential climbed from 32 copies of the lowest tops. DFT tried 2 of the lowest paths, and a lower one may exist. Moves between sites and conformers are taken to be faster than the step. One calculator jumped between all these structures, which is the likely cause of any warning on its trajectory's energy.", "known_errors": ["Against 15 barriers of small molecules on Ru, Rh, Ir and NiAl, derived from measurements (three are those of functionals that match molecular beams, one of them RPBE), the mean absolute error was 0.41 eV (46% of the mean size) in rev-vdW-DF2, 0.50 (55%) in r²SCAN+rVV10, 0.35 (39%) in optB88-vdW and 0.16 (18%) in RPBE. On average rev-vdW-DF2 put the 7 from the gas 0.56 eV (77%) too low, the 5 splittings on the surface 0.29 eV (31%) too low and the 3 recombinations 0.28 eV (22%) too high. In rev-vdW-DF2, 29 differences between them of over 0.2 eV (0.87 on average) were 58% off, and 86% had the right sign. So rev-vdW-DF2 missed our pass mark (0.2 eV and 25%, with differences under 50% off and 85% right in sign). RPBE met it. Trends between faces are barely tested. No measured case had a halogen, a precursor or a large ligand, or was on Mo or a silicide.", "In all 26 whole reactions that were checked against tabulated enthalpies (of metal halides, carbonyls and RuO₄), all four methods put the way from the gaseous precursor to the film too far uphill, by a mean 1.6 to 1.9 eV a molecule (47% to 57% of the mean size). Their spread doesn't show this error, and how it's shared among the steps is unknown.", "A random 162 steps were searched again on PET-MAD alone, about three times as hard and from another seed. In rev-vdW-DF2 its top was over 0.1 eV lower (about 14% of a typical barrier) in 24, and that much higher in 11. Only 10 of the lower ones were converged saddles that lead to the products, and those were at most 0.5 eV lower.", "As a test of the program alone, VASP made r²SCAN+rVV10 single points on the same structures for 1099 steps of smaller fragments without spin. Its barriers differed from our DFT code's by a mean 0.004 eV (0.6% of their mean size), and by at most 0.03."], "outcome": "The top is a saddle that was converged on DFT's forces, with a negative curvature along its mode. DFT relaxations from its two sides gave the structures before and after it. Those could stop at 0.05 eV/Å, so either may be a shelf and no true minimum.", "top_above_the_reactants_eV": {"rev-vdW-DF2": 0.78, "r²SCAN+rVV10": 0.94, "optB88-vdW": 0.65, "RPBE": 0.57, "range": "0.37 eV, 50% of their mean size (0.29 eV without RPBE)"}, "top_above_the_free_molecule_eV": {"rev-vdW-DF2": -1.31, "r²SCAN+rVV10": -1.52, "optB88-vdW": -1.37, "RPBE": -0.53, "range": "0.99 eV, 84% of their mean size (0.21 eV without RPBE)", "signs": "agree"}, "reaction_energy_eV": {"rev-vdW-DF2": 0.8, "r²SCAN+rVV10": 0.99, "optB88-vdW": 0.68, "RPBE": 0.53, "range": "0.46 eV, 61% of their mean size (0.31 eV without RPBE)", "signs": "agree"}, "rates": {"about": "By transition-state theory, at kT/h over the highest in free energy of the top and the two sides, with no tunnelling, diffusion or count of equivalent paths. Where two fragments meet, a constant is per site, and is to be multiplied by both coverages. The adsorbate's atoms vibrate harmonically on a rigid slab, with imaginary modes and those under 50 cm⁻¹ raised to that, which understates the entropy of what is loosely bound.", "°C": [200, 300, 400], "forward": {"rev-vdW-DF2_zero_point_change_to_the_top_eV": -0.01, "rev-vdW-DF2_prefactor_over_the_top_at_300_°C_per_s": "2.8e+12", "log10_rate_constant_per_s": {"rev-vdW-DF2": [4.3, 5.7, 6.7], "r²SCAN+rVV10": [2.6, 4.3, 5.5], "optB88-vdW": [5.6, 6.8, 7.7], "RPBE": [6.6, 7.6, 8.3], "range": [4.0, 3.3, 2.8], "range_without_RPBE": [3.0, 2.5, 2.2]}}, "backward": {"rev-vdW-DF2_zero_point_change_to_the_top_eV": 0.0, "rev-vdW-DF2_prefactor_over_the_top_at_300_°C_per_s": "1.7e+12", "log10_rate_constant_per_s": {"rev-vdW-DF2": [12.5, 12.5, 12.4], "r²SCAN+rVV10": [12.8, 12.7, 12.6], "optB88-vdW": [12.6, 12.5, 12.5], "RPBE": [11.9, 12.0, 12.0], "range": [0.9, 0.7, 0.6], "range_without_RPBE": [0.3, 0.2, 0.2]}}, "from_the_gas": {"about": "Of an ideal gas that is trapped at every collision, and then either leaves or takes this step, on 15 sites a nm².", "collisions_per_site_and_s_at_10_Pa": [5800.0, 5300.0, 4900.0], "log10_chance_per_collision": {"rev-vdW-DF2": [0.0, 0.0, 0.0], "r²SCAN+rVV10": [0.0, 0.0, 0.0], "optB88-vdW": [0.0, 0.0, 0.0], "RPBE": [-0.1, -0.5, -1.0], "range": [0.1, 0.5, 1.0], "range_without_RPBE": [0.0, 0.0, 0.0]}}}, "in_rev-vdW-DF2": {"apart": {"AlF2I*": "Al to 2 Al and 2 Ni; F to 1 Al; I to 2 Al and 2 Ni", "AlFI*": "Al to 2 Al and 2 Ni; F to 1 Al", "F*": "F to 1 Al"}, "along_the_path": {"before": {"eV_against_the_top_on_the_structures_mesh": -0.62, "parting_Al1–F3_Å": 1.81, "bonded": "Al to 2 Al and 1 Ni; F to 1 Al (×2)"}, "top": {"eV_against_the_top_on_the_structures_mesh": 0.0, "parting_Al1–F3_Å": 3.04, "bonded": "Al to 2 Al and 2 Ni; F to 1 Al (×2)"}, "after": {"eV_against_the_top_on_the_structures_mesh": 0.0, "parting_Al1–F3_Å": 3.29, "bonded": "Al to 2 Al and 2 Ni; F to 1 Al (×2)"}}, "at_the_top": {"bonds_to_the_slab_Å": {"Al1–Ni(s)": [2.33, 2.63], "Al1–Al(s)": [2.74, 2.92], "F2–Al(s)": [1.94], "F3–Al(s)": [1.71]}, "own_bonds_Å": {"Al1–F2": 1.79, "Al1–I4": 2.48}, "bader_charge_e": -0.66, "bader_charges_e": {"Al1": 1.86, "F2": -0.95, "F3": -0.89, "I4": -0.68}, "work_function_eV": {"clean": 4.89, "with_it": 5.39}, "d_band_centre_of_the_bonded_atoms_when_clean_eV": -1.53, "largest_move_of_a_slab_atom_Å": 0.27, "wavenumbers_cm-1": "35i 24 27 86 92 97 167 183 276 419 532 555", "structure_Å": "Al1 0.00 0.00 1.85; F2 1.64 -0.70 2.01; F3 0.01 -3.04 1.97; I4 -1.01 0.79 3.97; Al(s) -1.62 1.53 -0.03; Al(s) 1.90 -0.92 0.10; Ni(s) 0.88 1.44 -0.17; Ni(s) -0.73 -0.77 -0.23; Al(s) 0.08 -3.20 0.27"}}, "notes": ["No barrier was sought between the gas and its adsorbed state.", "In r²SCAN+rVV10 the top lies below the reactants or the products, so the barrier is only the rise to the higher of those."], "doubts": ["Some of these results are doubtful; see the notes after them."], "notes_on_the_results": {"doubts": ["AlF2I* is 0.14 eV higher in rev-vdW-DF2 in the lowest pose found with no bond past the usual limit."]}, "run_times": ["a search for a fragment's poses with the learned potential PET-MAD (68 atoms): 547 s on 16 vCPUs (AMD EPYC).", "a search for a step's saddles with the learned potential PET-MAD (68 atoms): 1,074 s on 16 vCPUs (AMD EPYC).", "rev-vdW-DF2 search for a saddle and its ends in our DFT code, with the learned potential PET-MAD choosing the steps, 2 runs (68 atoms): 522 to 666 s each on 16 vCPUs (AMD EPYC).", "rev-vdW-DF2 relaxation of a slab in our DFT code (64 atoms): 23 s on 16 vCPUs (AMD EPYC).", "rev-vdW-DF2 single point on a slab in our DFT code, with a search for lower electronic states, 3 runs (64 to 68 atoms): 11 to 171 s each on 16 vCPUs (AMD EPYC).", "r²SCAN+rVV10 single point on a slab in our DFT code, with a search for lower electronic states, 2 runs (64 to 68 atoms): 71 to 120 s each on 16 vCPUs (AMD EPYC).", "optB88-vdW single point on a slab in our DFT code, with a search for lower electronic states, 2 runs (64 to 68 atoms): 18 to 42 s each on 16 vCPUs (AMD EPYC).", "RPBE single point on a slab in our DFT code, with a search for lower electronic states, 2 runs (64 to 68 atoms): 17 to 31 s each on 16 vCPUs (AMD EPYC).", "searches for saddles and their ends with a learned potential, and not DFT (68 atoms): 39 s on one shared H100.", "rev-vdW-DF2 force constants of an adsorbate by finite differences in our DFT code (68 atoms): 253 s on 16 vCPUs (AMD EPYC)."]}